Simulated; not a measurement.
{"formula": "NaInTeSe", "space_group": "Cc", "property": "refractive index and optical absorption", "method": {"name": "r²SCAN+rVV10 by independent particles, moved to HSE06's gap, without excitons, local fields, phonons or spin–orbit coupling", "program": "dft", "known_error": "In our tests on 54 crystals with direct gaps over 1.2 eV, it missed the refractive index measured below the gap by 3% on average, while Abbe numbers were about a quarter too high, and absorption near the edge was often only half the measured."}, "notes": ["If p, d or f levels of Te form a band edge, spin–orbit coupling mixes them, which can shrink the spread between polarisations.", "The onsets share the error of HSE06's gap. In our tests on 150 semiconductors to which it gave 1 to 4 eV, HSE06 missed the measured gap by 0.3 eV on average, and was up to about 1 eV too narrow in ionic ones.", "The remaining notes are on the crystal's structure and ground state.", "The gap in r²SCAN+rVV10 is typically 20 to 30% too narrow, by our tests.", "With spin–orbit coupling a gap in r²SCAN+rVV10 is usually too narrow, so it needn't be nearer the real one than the gap without."], "caution": "Some of these results are doubtful; see the notes after them.", "values": {"refractive_index_at_long_wavelengths": 2.45, "electronic_permittivity": 6.03, "refractive_index_at_589_nm": 2.74, "refractive_index_at_589_nm_by_polarisation": {"at 5° from c": 2.64, "nearly perpendicular to the bc plane": 2.75, "along b": 2.83}, "birefringence_at_long_wavelengths": 0.218, "birefringence_at_589_nm": 0.191, "abbe_number": null, "onset_of_direct_absorption_at_1_per_μm_eV": 2.29, "onset_above_band_gap_eV": 0.14, "onset_of_direct_absorption_at_10_per_μm_eV": 3.05, "direct_absorption_at_589_nm_per_μm": 0, "efficiency_of_an_ideal_solar_cell_0.5_μm_thick_by_direct_absorption_percent": 15.8}, "structure": {"cell": {"a": 9.474, "b": 10.797, "c": 6.605, "beta": 131.98}, "sites": [["Na", "4a", 0, 0.1358, 0], ["In", "4a", -0.0093, 0.3844, 0.4117], ["Te", "4a", 0.1052, 0.1445, 0.6258], ["Se", "4a", 0.0889, 0.3975, 0.1284]], "relaxed_in": "r²SCAN+rVV10", "starting_structure": "a calculated one from the Open Quantum Materials Database"}, "ground_state": {"method": "r²SCAN+rVV10", "program": "dft", "energy_above_hull_meV_per_atom": 32, "magnetic_order": "none"}, "notes_on_the_results": {"notes": ["Every transition is moved up by 0.36 eV, which makes the least direct gap 2.15 eV, as in HSE06. That is also its band gap.", "The transition across r²SCAN+rVV10's least direct gap, at Γ, is allowed: its Kane energy 2|p|²/m is 2.56 eV, as a mean over polarisations.", "Some polarisation reaches 1 per μm at 2.17 eV, and at 2.69 eV all of them do, a spread of 0.53 eV. The first polarisation lies nearly perpendicular to the ab plane and the last along b, 90° apart.", "Up to 9 eV, the mean ε₂, smoothed by 0.1 eV, has peaks of 8.7 at 3.6 eV and 10 at 5.8 eV.", "The mean index rises by 0.2793 from 656 to 486 nm, for an Abbe number of 6.2, which doesn't count, since the crystal absorbs at or near those wavelengths.", "Sunlight (AM1.5G) offers 11.6 mA/cm² above the band gap of 2.15 eV, of which a film 500 nm thick on a mirror, with no reflection at its front, absorbs 9.3. With only the radiative loss of a perfect absorber with that gap, a film's efficiency would be 15.8%.", "Spin–orbit coupling, which is left out, narrows the least direct gap by 0.15 eV, and may move the onsets by as much. The absorption at 589 nm could then be much stronger.", "The remaining notes are on the crystal's structure and ground state.", "The crystal's relaxation moved far from the starting structure."]}, "run_times": {"this_property": ["HSE06 single point with band energies (8 atoms, 48 k-points, bands at 3 k-points): 31 s on 16 vCPUs (Intel Xeon).", "r²SCAN+rVV10 single point with independent-particle optics (8 atoms, 75 k-points, 99 bands, k·p interpolation between the k-points): 72 s on 4 vCPUs (Intel Xeon).", "r²SCAN+rVV10 single point with independent-particle optics (8 atoms, 75 k-points, 1 k-point for the optics, 16 empty bands): 56 s on 4 vCPUs (Intel Xeon).", "Together these used 17 vCPU-minutes."]}}